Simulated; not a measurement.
{"formula": "LaY11", "space_group": "P6/mmm", "property": "magnetic ground state among collinear orders", "method": {"name": "r²SCAN", "program": "dft", "known_error": "On metals with no moment on V to Ni or in an f shell in our tests, it told rightly whether a magnet has a net moment or is an antiferromagnet in 4 of 7, gave moments to 7 of 18 that have no magnetic order, and made weak magnets' moments several times too large. Its competing phases and elements may have used any of our builds. Put on one zero, their energies agreed within 0.13 meV per atom in nine of ten, but about one magnetic run in fifty ended in another state."}, "notes": ["The moments are spins alone, and a site's is that within a sphere whose radius is about 0.4 of its atom's shortest bond.", "A label such as Y1 counts that element's sites, in the structure's order.", "r²SCAN can give a metal moments that are too large, or that the real one lacks, and can choose the wrong order."], "caution": "Some of these results are doubtful; see the notes after them.", "values": {"magnetic_order": "antiferromagnetic", "kind_of_order_is_decided_in_this_method": true, "net_moment_μB_per_formula_unit": 0.0, "site_moments_μB": {"Y1": [0.06, -0.06], "Y3": [0.37, -0.37, 0.23, -0.23]}, "list_of_orders": [{"order": "the ground state's order (spins opposed in 1/3 of the Y3–Y3 pairs at 3.53 Å, none at 3.58 Å and 2/3 at 5.35 Å)", "energy_meV_per_magnetic_atom": -27}, {"order": "spins opposed in none of the Y3–Y3 pairs at 3.53 Å, none at 3.58 Å and 2/3 at 5.35 Å", "energy_meV_per_magnetic_atom": -12.1}, {"order": "spins opposed in none of the Y3–Y3 pairs at 3.53 Å, all at 3.58 Å and none at 5.35 Å", "energy_meV_per_magnetic_atom": -11.1}, {"order": "parallel spins (0.1 μB on Y)", "energy_meV_per_magnetic_atom": 0}]}, "structure": {"cell": {"a": 11.494, "c": 3.568}, "sites": [["La", "1a", 0, 0, 0], ["Y", "2c", "1/3", "2/3", 0], ["Y", "3f", 0.5, 0, 0], ["Y", "6m", 0.1781, 0.3562, 0.5]], "relaxed_in": "r²SCAN", "starting_structure": "a calculated one from the Alexandria database"}, "ground_state": {"method": "r²SCAN", "program": "dft", "energy_above_hull_meV_per_atom": 58}, "notes_on_the_results": {"notes": ["By their coarse meshes of k-points, the list's energies can be several meV off.", "Spins are opposed in 1/3 of the Y3–Y3 pairs at 3.55 Å and in none at 3.57 Å. The spins form (100) layers 1.8 to 3.5 Å apart, two up and two down.", "This is the lowest state found from 11 collinear starts. The list's distances and energies, per magnetic atom, are from rougher runs with fewer k-points, on the structure relaxed from parallel spins. With the two compared states relaxed and with the full k-points, this state lies 27 meV per magnetic atom below parallel spins. The list leaves out the state without moments, which lies at +1.2. The atoms that count as magnetic here are 6/11 of the Y.", "In its magnetic order, a distortion shifts atoms by up to 0.02 Å, which is averaged out in the structure that is given."]}}